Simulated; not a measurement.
{"title": "PH₃(g) → PH₂* + H*, at the two atoms of one dimer (bare Si and bare Si) on Si(001)-2×1, strained by −3.0% in its plane", "sort": "dissociative adsorption", "process": "epitaxy on Si from the vapour, or its doping, pretreatment or contamination", "equation": "PH₃(g) → PH₂* + H*", "surface": "Si(001)-2×1, strained by −3.0% in its plane: rows of dimers, eight to a cell. It is clean. The site is the two atoms of one dimer (Si and Si), which are bare. In the equation, * marks a group on the surface.", "molecules": ["phosphine"], "series": [{"series": "dissociative adsorption, as the strain changes (reaction: PH₃(g) → PH₂* + H*; crystal: Si; face: (001)-2×1; cover of the other sites: none; at the two atoms of one dimer (bare Si and bare Si))", "what_changes": "the strain", "here": "strained by −3.0% in its plane"}, {"series": "dissociative adsorption, as the reaction changes (crystal: Si; face: (001)-2×1; cover of the other sites: none; strain: strained by −3.0% in its plane; at the two atoms of one dimer (bare Si and bare Si))", "what_changes": "the reaction", "here": "PH₃(g) → PH₂* + H*"}, {"series": "dissociative adsorption, as the crystal changes (reaction: PH₃(g) → PH₂* + H*; face: (001)-2×1; cover of the other sites: none; site: the two atoms of one dimer; strain: strained by −3.0% in its plane)", "what_changes": "the crystal", "here": "Si, at the two atoms of one dimer (bare Si and bare Si)"}], "method": {"slab": "The slab has 7 atomic layers, and was built, before its strain, at the bulk's r²SCAN+rVV10 lattice constants. Its lowest two layers are held, as is the underside's ending of H. The top's reconstruction and cover were chosen, and weren't tested against others. For this record DFT relaxed all but the 64 held atoms of the slab's 144 (Si₁₁₂H₃₂), in a periodic cell of 14.91 by 14.91 Å at 90° (2.22 nm²) that is 25 Å high.", "dft": "Plane-wave PAW DFT in our DFT code, with a cutoff of 510 eV (around which the plane waves fade out), the single k-point (0.25, 0.25), Gaussian smearing of 0.02 eV and a dipole correction. Each gas is one molecule in a box, at the same cutoff. Structures were converged on r²SCAN+rVV10's own forces, to 0.03 eV/Å unless a doubt says otherwise, by our optimiser, in which a learned potential only chooses the next point. Each energy is then a single point with a search for lower electronic states, magnetic ones included. The values in HSE06-D3(BJ), rev-vdW-DF2 and RPBE are such single points on r²SCAN+rVV10's structures, and not those methods' own minima or saddles. RPBE has no dispersion term, so can put a state that dispersion binds, as it does a large adsorbed molecule, far too high.", "search": "Paths were searched with the potential PET-MAD (PET-MAD-S 1.6, learned from r²SCAN without spin), with D3(BJ) added. From 2 choices of reacting atoms it relaxed 212 poses with the bonds half made, tried to climb from 22 of them to saddles, and drove the bonds from 20 other starts, and found 39 paths, repeats included. Some of those tries were on this slab with its other bare atoms of group IV capped by H, since the potential can let them catch the fragments. A saddle from there was only a first guess on the bare slab. 3 of the lowest paths were then tried in DFT. The record gives one that runs downhill from the gas if there is one, and otherwise the lowest, preferring those without side reactions. Each saddle has a negative curvature in DFT, and was followed down on both sides. A lower path, or another reaction altogether, may exist. Any barrier between the gas and the path's start wasn't searched for in DFT.", "zero_point_terms": "They are harmonic, from the vibrations of 10 atoms at and around the reacting bonds, with all the others held. Each is for r²SCAN+rVV10's own states, and needn't suit a method whose value is between others.", "warnings": "The optimiser's points go through the program's interface for dynamics, which can warn of a trajectory's energy whenever the search jumps to an unrelated structure. A real change of electronic state at a given structure shows against its single point, and is then listed as a doubt."}, "known_errors": ["This sort of step missed our check against measurements. Against 3 measured activation energies of hydrides' and HCl's sticking on Si(001) and Ge(001), with zero-point terms added and the lowest of our mechanisms for each, r²SCAN+rVV10 was off by 0.33 eV on average (98% of their mean size), and too low in each. On the same structures the error was 0.26 eV (77%) in HSE06-D3(BJ), 0.21 eV (62%) in rev-vdW-DF2, 0.19 eV (57%) in RPBE. An apparent activation energy of sticking is only a rough measure of the saddle's energy from the gas.", "In 94 random steps of this kind, a second search with two to four times the tries found a path more than 0.1 eV lower, or one with no barrier, in 6, where barriers averaged 1.0 eV. Six slower ones hadn't ended, and neither search can find a mechanism that wasn't among its routes.", "On our structures, mostly of non-metals, VASP's single points repeated 133 of r²SCAN+rVV10's barriers to 0.008 eV on average (1% of their mean size), and 159 reaction energies to 0.012 eV (1%). A finer k-mesh moved such values by under 0.01 eV on average (under 1%), and by 0.17 eV at most.", "Energies are electronic ones, extrapolated to no smearing, with no zero-point, thermal or entropy terms and no spin–orbit coupling. They hold for this slab and coverage, and the slab's size wasn't varied for this case."], "reacting_bonds": {"site_and_mechanism": "PH₂ goes to a surface Si atom and H to the other", "bonds_to_form": ["P145–Si12", "H146–Si11"], "bonds_to_break": ["P145–H146"]}, "outcome": "One saddle was found on the path.", "values": [{"quantity": "barrier", "definition": "The energy of the saddle less that of the path's start.", "eV": {"r²SCAN+rVV10": 0.78, "HSE06-D3(BJ)": 0.89, "rev-vdW-DF2": 0.75, "RPBE": 0.72}, "agreement": "The slab's 3 methods with dispersion span 0.14 eV, or 18% of r²SCAN+rVV10's value.", "zero_point_term_to_add_eV": {"r²SCAN+rVV10": -0.1}}, {"quantity": "saddle's energy from the gas", "definition": "The energy of the saddle less that of the reactants apart. It's negative where the saddle lies below the gas's level.", "eV": {"r²SCAN+rVV10": -0.52, "HSE06-D3(BJ)": -0.57, "rev-vdW-DF2": -0.38, "RPBE": 0.04}, "agreement": "The slab's 3 methods with dispersion agree on the sign, and span 0.19 eV, or 37% of r²SCAN+rVV10's value. RPBE, without dispersion, has the opposite sign to r²SCAN+rVV10.", "zero_point_term_to_add_eV": {"r²SCAN+rVV10": 0.0}}, {"quantity": "reverse barrier", "definition": "The energy of the saddle less that of the path's end.", "eV": {"r²SCAN+rVV10": 1.79, "HSE06-D3(BJ)": 1.8, "rev-vdW-DF2": 1.69, "RPBE": 1.69}, "agreement": "The slab's 3 methods with dispersion span 0.11 eV, or 6% of r²SCAN+rVV10's value.", "zero_point_term_to_add_eV": {"r²SCAN+rVV10": -0.06}}, {"quantity": "adsorption energy", "definition": "The energy of the path's start less that of the reactants apart. It's negative where the gas binds. In that state Si12–P145 formed already, though none of the step's bonds has parted. Only places near the reacting sites were searched.", "eV": {"r²SCAN+rVV10": -1.3, "HSE06-D3(BJ)": -1.47, "rev-vdW-DF2": -1.14, "RPBE": -0.68}, "agreement": "The slab's 3 methods with dispersion agree on the sign, and span 0.33 eV, or 25% of r²SCAN+rVV10's value. RPBE, without dispersion, has the same sign as r²SCAN+rVV10.", "zero_point_term_to_add_eV": {"r²SCAN+rVV10": 0.1}}, {"quantity": "reaction energy", "definition": "The energy of the path's end less that of the reactants apart. It's negative where the step releases energy. The product is the minimum in which this path ends, and may not be the lowest.", "eV": {"r²SCAN+rVV10": -2.31, "HSE06-D3(BJ)": -2.38, "rev-vdW-DF2": -2.08, "RPBE": -1.65}, "agreement": "The slab's 3 methods with dispersion agree on the sign, and span 0.30 eV, or 13% of r²SCAN+rVV10's value. RPBE, without dispersion, has the same sign as r²SCAN+rVV10.", "zero_point_term_to_add_eV": {"r²SCAN+rVV10": 0.06}}], "rate_constants": {"about": "log₁₀ of rates in s⁻¹ over one saddle at one site, by harmonic transition-state theory. Each takes its method's energies, and r²SCAN+rVV10's quantum vibrations of the atoms that the zero-point terms cover, with those under 50 cm⁻¹ raised to that. The spread is that of the methods with dispersion. It isn't the whole error, since tunnelling, other paths, anharmonic motion and the other atoms' entropy are left out. None is given where a barrier is too low for the theory, or from a molecule that the method binds by under 3kT. They haven't been checked against measurements, and aren't rates of growth or etching.", "tables": [{"of": "From the gas over the saddle. It's for a free site and an ideal gas at 1 Torr, and holds while adsorbed molecules mostly desorb again. None is given where they would mostly fill the site.", "rates": [{"celsius": 400, "log10_per_second": {"r²SCAN+rVV10": null, "HSE06-D3(BJ)": null, "rev-vdW-DF2": 4.8, "RPBE": 1.6}}, {"celsius": 600, "log10_per_second": {"r²SCAN+rVV10": null, "HSE06-D3(BJ)": null, "rev-vdW-DF2": 4.3, "RPBE": 1.8}}, {"celsius": 800, "log10_per_second": {"r²SCAN+rVV10": 4.6, "HSE06-D3(BJ)": null, "rev-vdW-DF2": 4.0, "RPBE": 2.0}}, {"celsius": 1000, "log10_per_second": {"r²SCAN+rVV10": 4.4, "HSE06-D3(BJ)": 4.6, "rev-vdW-DF2": 3.8, "RPBE": 2.1}, "spread_in_decades": 0.8}]}, {"of": "From the path's start over the saddle. The molecule can desorb instead, so this doesn't rank gases by how readily they react.", "rates": [{"celsius": 400, "log10_per_second": {"r²SCAN+rVV10": 7.3, "HSE06-D3(BJ)": 6.5, "rev-vdW-DF2": 7.5, "RPBE": 7.7}, "spread_in_decades": 1.0}, {"celsius": 600, "log10_per_second": {"r²SCAN+rVV10": 8.5, "HSE06-D3(BJ)": 7.9, "rev-vdW-DF2": 8.7, "RPBE": 8.8}, "spread_in_decades": 0.8}, {"celsius": 800, "log10_per_second": {"r²SCAN+rVV10": 9.3, "HSE06-D3(BJ)": 8.8, "rev-vdW-DF2": 9.4, "RPBE": 9.5}, "spread_in_decades": 0.6}, {"celsius": 1000, "log10_per_second": {"r²SCAN+rVV10": 9.8, "HSE06-D3(BJ)": 9.4, "rev-vdW-DF2": 9.9, "RPBE": 10.0}, "spread_in_decades": 0.5}]}, {"of": "Backwards from the path's end over the saddle.", "rates": [{"celsius": 400, "log10_per_second": {"r²SCAN+rVV10": -0.3, "HSE06-D3(BJ)": -0.3, "rev-vdW-DF2": 0.5, "RPBE": 0.5}, "spread_in_decades": 0.8}, {"celsius": 600, "log10_per_second": {"r²SCAN+rVV10": 2.8, "HSE06-D3(BJ)": 2.7, "rev-vdW-DF2": 3.3, "RPBE": 3.3}, "spread_in_decades": 0.6}, {"celsius": 800, "log10_per_second": {"r²SCAN+rVV10": 4.7, "HSE06-D3(BJ)": 4.6, "rev-vdW-DF2": 5.1, "RPBE": 5.1}, "spread_in_decades": 0.5}, {"celsius": 1000, "log10_per_second": {"r²SCAN+rVV10": 6.0, "HSE06-D3(BJ)": 5.9, "rev-vdW-DF2": 6.3, "RPBE": 6.4}, "spread_in_decades": 0.4}]}]}, "notes": ["HSE06-D3(BJ)'s values are less sure, since the program warned of the surface before the step, the path's start, the saddle and the path's end (dispersion reference change)."], "states": {"about": "All of these are r²SCAN+rVV10's, unless a key names another method. An atom's number is its place in the cell, and a bonded neighbour is any atom within about 1.3 times the sum of the covalent radii, which at a saddle can be a mere contact. Energies count from the surface before the step, with any arriving gas far away. An imaginary wavenumber is from DFT's curvature along a direction that the optimiser's model gave, so its size is a lower limit. Stiff vibrations are the harmonic ones above 1300 cm⁻¹, of the atoms around the reacting bonds alone. Bader's charges are left out where their basins were doubtful, and on a slab with covalent bonds between like atoms, where their signs can mislead. Löwdin's are on another scale, and are too positive by the electrons that their orbitals miss, as their mean shows. A slab's gap and edges are those of the whole thin slab at its k-points, surface states and underside included, so they aren't the material's own. Those points omit Γ, so they can overstate even the slab's gap, and serve only to compare states. Where a molecule has no bound empty level, its LUMO is a state of its box. The dipole is the whole cell's, and is positive where its positive end is on top.", "in_order": [{"state": "the surface before the step", "is": "a minimum", "bonded_neighbours_Å": {"Si11": "Si12 2.34, Si23 2.37, Si27 2.37", "Si12": "Si24 2.30, Si28 2.30, Si11 2.34"}, "loewdin_charges_e": {"Si11": -0.12, "Si12": 0.26, "mean of all atoms": 0.04}, "gap_eV": {"r²SCAN+rVV10": 0.88, "HSE06-D3(BJ)": 1.29}, "band_edges_from_the_vacuum_eV": {"r²SCAN+rVV10": {"highest_filled": -5.46, "lowest_empty": -4.58}, "HSE06-D3(BJ)": {"highest_filled": -5.64, "lowest_empty": -4.36}}, "dipole_e_Å": -0.28}, {"state": "the arriving gas", "is": "a molecule of PH₃", "lengths_Å": {"P145–H146": 1.42}, "stiff_vibrations_per_cm": [2395, 2403, 2405], "bonded_neighbours_Å": {"P145": "H146 1.42, H147 1.42, H148 1.42", "H146": "P145 1.42"}, "loewdin_charges_e": {"P145": 0.06, "H146": 0.04, "mean of all atoms": 0.05}, "homo_lumo_gap_eV": {"r²SCAN+rVV10": 6.77, "HSE06-D3(BJ)": 6.92}}, {"state": "the path's start", "is": "a minimum", "energy_eV": -1.3, "lengths_Å": {"P145–Si12": 2.29, "H146–Si11": 4.07, "P145–H146": 1.41}, "stiff_vibrations_per_cm": [2340, 2461, 2475], "bonded_neighbours_Å": {"Si11": "Si23 2.37, Si27 2.37, Si12 2.42", "Si12": "P145 2.29, Si28 2.33, Si24 2.33, Si11 2.42", "P145": "H147 1.41, H146 1.41, H148 1.42, Si12 2.29", "H146": "P145 1.41"}, "loewdin_charges_e": {"Si11": -0.19, "Si12": 0.11, "P145": 0.47, "H146": 0.08, "mean of all atoms": 0.04}, "gap_eV": {"r²SCAN+rVV10": 0.88, "HSE06-D3(BJ)": 1.29}, "dipole_e_Å": 0.22}, {"state": "the saddle", "is": "a saddle", "energy_eV": -0.52, "lengths_Å": {"P145–Si12": 2.28, "H146–Si11": 2.01, "P145–H146": 1.59}, "angles_deg": {"H146–P145–Si12": 86, "P145–H146–Si11": 116}, "imaginary_wavenumber_per_cm": 932, "stiff_vibrations_per_cm": [1437, 2306, 2439], "bonded_neighbours_Å": {"Si11": "Si27 2.35, Si23 2.35, Si12 2.41", "Si12": "P145 2.28, Si24 2.32, Si28 2.32, Si11 2.41", "P145": "H147 1.41, H148 1.43, H146 1.59, Si12 2.28", "H146": "P145 1.59"}, "loewdin_charges_e": {"Si11": -0.13, "Si12": 0.11, "P145": 0.28, "H146": 0.06, "mean of all atoms": 0.04}, "gap_eV": {"r²SCAN+rVV10": 0.89, "HSE06-D3(BJ)": 1.29}, "dipole_e_Å": 0.1}, {"state": "the path's end", "is": "a minimum", "energy_eV": -2.31, "lengths_Å": {"P145–Si12": 2.27, "H146–Si11": 1.49, "P145–H146": 3.85}, "stiff_vibrations_per_cm": [2169, 2327, 2354], "bonded_neighbours_Å": {"Si11": "H146 1.49, Si27 2.33, Si23 2.33, Si12 2.39", "Si12": "P145 2.27, Si24 2.33, Si28 2.34, Si11 2.39", "P145": "H147 1.42, H148 1.43, Si12 2.27", "H146": "Si11 1.49"}, "loewdin_charges_e": {"Si11": 0.17, "Si12": 0.14, "P145": 0.0, "H146": -0.04, "mean of all atoms": 0.04}, "gap_eV": {"r²SCAN+rVV10": 0.9, "HSE06-D3(BJ)": 1.32}, "dipole_e_Å": -0.24}]}, "structures": {"about": "Positions in Å of the reacting groups and the atoms that hold them, with the vacuum along +z. The slab is periodic in its plane, so two bonded atoms may be printed a cell apart. The minima and saddles are r²SCAN+rVV10's.", "the path's start": "Si11 8.00 7.46 15.55; Si12 10.35 7.46 14.97; Si23 7.56 5.73 13.99; Si24 11.07 5.49 13.94; Si27 7.56 9.18 13.98; Si28 11.07 9.42 13.94; P145 11.46 7.44 16.98; H146 11.20 6.33 17.80; H147 11.20 8.53 17.84; H148 12.88 7.45 16.89", "the saddle": "Si11 8.11 7.45 15.38; Si12 10.49 7.45 15.00; Si23 7.55 5.67 13.95; Si24 11.09 5.47 13.95; Si27 7.53 9.24 13.97; Si28 11.09 9.44 13.97; P145 10.51 7.30 17.27; H146 8.95 7.03 17.16; H147 10.45 8.63 17.73; H148 11.64 6.81 18.01", "the path's end": "Si11 8.20 7.45 15.22; Si12 10.60 7.45 15.20; Si23 7.55 5.62 13.92; Si24 11.08 5.53 13.97; Si27 7.55 9.28 13.92; Si28 11.09 9.38 13.97; P145 11.37 7.29 17.32; H146 7.60 7.45 16.58; H147 11.34 8.70 17.55; H148 12.74 7.30 16.92"}, "run_times": ["relaxations with the learned potential PET-MAD and D3(BJ) (144 atoms): 42 s on 8 vCPUs (AMD EPYC).", "r²SCAN+rVV10 relaxation in our DFT code, with the learned potential PET-MAD choosing the steps, 3 runs (144 to 148 atoms): 58 to 94 s each on 16 vCPUs (AMD EPYC, Intel Xeon).", "r²SCAN+rVV10 single point in our DFT code, with a search for lower electronic states, 6 runs (144 to 148 atoms): 122 to 226 s each on 16 vCPUs (AMD EPYC).", "search for the step's paths with the learned potential PET-MAD and D3(BJ), 2 runs (148 to 162 atoms): 892 to 2,907 s each on 16 vCPUs (AMD EPYC).", "r²SCAN+rVV10 relaxation of a molecule in our DFT code, with the learned potential PET-MAD choosing the steps, 2 runs (4 atoms): 12 to 22 s each on 8 vCPUs (AMD EPYC).", "r²SCAN+rVV10 single point of a molecule in our DFT code, with a search for lower electronic states (4 atoms): 16 s on 8 vCPUs (AMD EPYC).", "r²SCAN+rVV10 search for saddles and their ends in our DFT code, with the learned potential PET-MAD choosing the steps (148 atoms): 1,126 s on 16 vCPUs (AMD EPYC).", "rev-vdW-DF2 single point of a molecule in our DFT code, with a search for lower electronic states (4 atoms): 9 s on 8 vCPUs (AMD EPYC).", "RPBE single point of a molecule in our DFT code, with a search for lower electronic states (4 atoms): 6 s on 8 vCPUs (AMD EPYC).", "HSE06-D3(BJ) single point of a molecule in our DFT code, with a search for lower electronic states (4 atoms): 10 s on 8 vCPUs (AMD EPYC).", "rev-vdW-DF2 single point in our DFT code, with a search for lower electronic states (144 atoms): 62 s on 16 vCPUs (AMD EPYC).", "RPBE single point in our DFT code, with a search for lower electronic states (144 atoms): 66 s on 16 vCPUs (AMD EPYC).", "HSE06-D3(BJ) single point in our DFT code, with a search for lower electronic states (144 atoms): 20 s on one H200.", "rev-vdW-DF2 single points on 3 structures in our DFT code, with a search for lower electronic states (148 atoms): 353 s on 16 vCPUs (AMD EPYC).", "RPBE single points on 3 structures in our DFT code, with a search for lower electronic states (148 atoms): 287 s on 16 vCPUs (AMD EPYC).", "HSE06-D3(BJ) single points on 3 structures in our DFT code, with a search for lower electronic states (148 atoms): 58 s on one H200.", "r²SCAN+rVV10 force constants by finite differences in our DFT code, 4 runs (144 to 148 atoms): 403 to 1,117 s each on 16 vCPUs (AMD EPYC).", "r²SCAN+rVV10 force constants by finite differences in our DFT code (4 atoms): 36 s on 8 vCPUs (AMD EPYC)."]}